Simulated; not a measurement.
{"formula": "Cs3ScSb2", "space_group": "Ibam", "property": "band gap under pressure", "method": {"name": "r²SCAN+rVV10, from cells of slightly less and more volume with the shape and atoms relaxed, at 0 K", "program": "dft", "known_error": "In our tests of r²SCAN on nine mostly stiff crystals without moments, the gap's dE/d ln V was on average 1.0 eV from the measured one and its dE/dP 7 meV per GPa, though a soft crystal's error per GPa can be many times that."}, "notes": ["The slopes leave out spin–orbit coupling, which can change them.", "The remaining notes are on the crystal's structure and ground state.", "Without spin–orbit coupling, a narrow gap in r²SCAN+rVV10 of a compound of Sb, Te, Hg or Tl can be too wide as well as too narrow."], "values": {"gap_slope_with_pressure_meV_per_GPa": 133, "gap_slope_with_log_volume_eV": -1.81, "least_direct_gap_slope_with_log_volume_eV": -1.81, "hydrostatic_bulk_modulus_GPa": 13.6}, "structure": {"cell": {"a": 8.991, "b": 16.559, "c": 7.503}, "sites": [["Cs", "4a", 0, 0, 0.25], ["Cs", "8j", 0.2254, 0.3207, 0], ["Sc", "4b", 0.5, 0, 0.25], ["Sb", "8j", 0.1771, 0.592, 0]], "relaxed_in": "r²SCAN+rVV10", "starting_structure": "a guess, made by putting other elements into another crystal's structure, and relaxing or resizing it with learned potentials"}, "ground_state": {"method": "r²SCAN+rVV10", "program": "dft", "energy_above_hull_meV_per_atom": 0, "band_gap_eV": 0.99, "band_gap_with_spin_orbit_eV": 0.97, "magnetic_order": "none"}, "notes_on_the_results": {"notes": ["With 2% less and more volume (steps of 0.02 in ln V), and the shape and atoms relaxed, the pressure changes by +0.28 and −0.26 GPa, which is a bulk modulus of 13.6 GPa. Each 1% of volume changes a by 0.52%, b by 0.27% and c by 0.21%.", "The r²SCAN+rVV10 gap changes by +35 meV when squeezed and by −37 meV when stretched, so dE/d ln V is −1.81 eV and dE/dP is 132.7 meV per GPa.", "The gap stays direct, so the least direct gap has nearly the same slope."]}, "run_times": {"this_property": ["r²SCAN+rVV10 relaxation in a fixed cell, 8 runs (12 atoms, 75 k-points): from 8 s (1 step) to 29 s (4 steps) on 16 vCPUs (Intel Xeon), summing to 2.4 min.", "r²SCAN+rVV10 single point with band energies, 3 runs (12 atoms, bands at 22 k-points): from 8 s (16 k-points) to 9 s (48 k-points) on 16 vCPUs (Intel Xeon), summing to 26 s.", "Together these used 45 vCPU-minutes."]}}